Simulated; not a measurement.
{"formula": "SrAcB12", "space_group": "Fm-3m", "property": "relaxed structure and formation energy", "method": {"name": "r²SCAN", "program": "dft", "known_error": "On alloys and other crystals with few anions or none in our tests, it missed measured formation enthalpies by 0.05 eV per atom and volumes by 1.5% on average."}, "notes": ["A learned potential took the relaxation's first steps, and DFT finished it. No distortion of lower symmetry was looked for, except any that an order of spins or orbitals brings, so the crystal may be unstable against one.", "The values with spin–orbit coupling rest on a further run, with no atom moved. All the others leave it out.", "The hull is built from a list of measured and predicted phases of these elements, in the same method. Most of those were relaxed by a learned potential and then loosely by DFT, which in a few left the potential's cell as it was.", "The states at the Fermi level are averaged over about 0.1 eV.", "The formation energy is relative to fcc Sr (ferromagnetic in r²SCAN, unlike the real metal; the moments lower that metal by about 8 meV per Sr atom), fcc Ac and α-rhombohedral B.", "Actinium has no stable isotope, so this crystal is radioactive."], "structure": {"cell": {"a": 8.388}, "sites": [["Sr", "4a", 0, 0, 0], ["Ac", "4b", 0.5, 0.5, 0.5], ["B", "48g", 0.101, 0.25, 0.25]], "relaxed_in": "r²SCAN", "before_relaxation": {"source": "a calculated one from the Alexandria database", "space_group": "Fm-3m", "cell": {"a": 8.399}, "sites": [["Sr", "4a", 0, 0, 0], ["Ac", "4b", 0.5, 0.5, 0.5], ["B", "48g", 0.1009, 0.25, 0.25]]}}, "values": {"formation_energy_eV_per_atom": -0.574, "energy_above_hull_meV_per_atom": 0, "cohesive_energy_eV_per_atom": 6.26, "band_gap_eV": 0.0, "states_at_fermi_level_per_eV_per_atom": 0.07, "unenhanced_sommerfeld_coefficient_mJ_per_K2_per_mol_of_atoms": 0.16, "density_g_per_cm3": 5.0, "volume_Å3_per_atom": 10.54, "magnetic_order": "none", "formation_energy_with_spin_orbit_eV_per_atom": -0.571, "band_gap_with_spin_orbit_eV": 0.0, "states_at_fermi_level_with_spin_orbit_per_eV_per_atom": 0.07, "dimensions_of_bonding": 3, "is_polar": false, "nearest_neighbours_Å": {"B–B": 1.69, "Ac–B": 3.08, "Sr–B": 3.08}, "neighbours": {"Sr": "24 B at 3.08 Å", "Ac": "24 B at 3.08 Å", "B": "5 B (1 at 1.69 and 4 at 1.77 Å), 2 Sr at 3.08 Å and 2 Ac at 3.08 Å"}, "lowest_mixture_of_other_formulas": [{"formula": "SrAc2B18", "space_group": "P4/mmm", "share_of_atoms": 0.75, "formation_energy_eV_per_atom": -0.584, "structure_is_by_analogy": true}, {"formula": "SrB6", "space_group": "Pm-3m", "share_of_atoms": 0.25, "formation_energy_eV_per_atom": -0.527, "structure_is_from": "the Materials Project"}], "energy_above_that_mixture_meV_per_atom": -4}, "notes_on_the_results": {"notes": ["Another structure of this formula, one built by analogy with a form of SrLaB₁₂, in space group P4/mmm, lies 1 meV per atom above the crystal, which counts as a tie, and has nearly the same volume.", "No moments survive from a start with parallel spins."]}, "run_times": {"relaxation_and_ground_state": ["The learned potential PET-MAD, first guess at the structure, which DFT may not use (14 atoms): 9 s on 4 vCPUs (AMD EPYC).", "r²SCAN single point, 4 runs (14 atoms): from 2 s (6×6×6 k-mesh, light settings) to 6 s (4×4×4 k-mesh, spin-polarised) on 4 vCPUs (AMD EPYC), summing to 18 s.", "r²SCAN relaxation (14 atoms, 7×7×7 k-mesh, 6 steps): 11 s on 16 vCPUs (Intel Xeon).", "r²SCAN single point with band energies (14 atoms, 7×7×7 k-mesh, bands at 68 k-points): 7 s on 4 vCPUs (AMD EPYC).", "r²SCAN single point with density of states (14 atoms, 5×5×5 k-mesh, 10×10×10 k-mesh for the density of states): 4 s on 4 vCPUs (AMD EPYC).", "r²SCAN+SOC single point with density of states (14 atoms, 5×5×5 k-mesh, 10×10×10 k-mesh for the density of states): 11 s on 16 vCPUs (AMD EPYC).", "Together these used 8.4 vCPU-minutes."]}}